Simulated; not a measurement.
{"formula": "Ca2ZrS4", "space_group": "Pbam", "property": "Bader charges", "method": {"name": "r²SCAN, with Bader's analysis of the density", "program": "our DFT code", "known_error": "In our tests on over 100 crystals, our DFT code's and VASP's mean charges of an element differed by 0.01 e in the median, and by about 0.3 e at most, in perchlorates, where our DFT code's match a calculation with all the electrons."}, "notes": ["Sites are numbered by element in the order of the structure's list, and are given only where an element's atoms differ by 0.05 e or more.", "A Bader charge is not an oxidation state: in a salt it's usually smaller, and in an alloy it also counts how the atoms share the space.", "Our own script averages the atoms' charges, and gives any maximum of the density on a bond between two like atoms of a non-metal or metalloid to those atoms.", "The remaining notes are on the crystal's structure and ground state.", "The gap in r²SCAN is typically 20 to 30% too narrow, by our tests."], "values": {"mean_charges_e": {"Ca": 1.53, "Zr": 2.25, "S": -1.33}, "charges_of_unlike_sites_e": {"S1": -1.29, "S2": -1.37}, "mean_basin_volumes_Å3": {"Ca": 13.6, "Zr": 12.6, "S": 30.1}}, "structure": {"cell": {"a": 6.999, "b": 11.764, "c": 3.888}, "sites": [["Ca", "4g", 0.0943, 0.3169, 0], ["Zr", "2b", 0, 0, 0.5], ["S", "4g", 0.238, 0.0453, 0], ["S", "4h", 0.1213, 0.7965, 0.5]], "relaxed_in": "r²SCAN", "starting_structure": "a calculated one from the Alexandria database"}, "ground_state": {"method": "r²SCAN", "program": "our DFT code", "energy_above_hull_meV_per_atom": 23, "magnetic_order": "none"}, "notes_on_the_results": {"notes": ["The remaining notes are on the crystal's structure and ground state.", "Another structure of this formula, one from our own calculations in space group Cmmm, lies 21 meV per atom below the crystal."]}, "run_times": {"this_property": ["Our DFT code, r²SCAN single point with Bader charges (14 atoms, 120 k-points): 19 s on 4 vCPUs (AMD EPYC)."]}}